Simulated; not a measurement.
{"formula": "BaWF6", "space_group": "C2/m", "property": "magnetic ordering temperature, exchange couplings and magnons", "method": {"name": "r²SCAN+U (U = 3 eV on W) fit to collinear orders' energies, with a classical Monte Carlo", "program": "The DFT code and UppASD 6.0.2", "known_error": "On oxides and fluorides with a U it was mostly too low, and came within a quarter of the measured ordering temperature for 7 of 9 in our first test but only 1 of 11 in a second, where it gave 0.1 to 2 times the measured one, and it was far too high for a ferromagnetic iodide."}, "notes": ["These values belong to the calculated collinear order, which may well not be the real one, and another order would have others.", "The couplings are from the energies of collinear orders, with the relaxed crystal held. 20 runs were made, in cells of up to 32 atoms. The k-meshes have 24 to 48 points.", "The model leaves out anisotropy, which can hold a collinear order against a small gain.", "The Curie–Weiss temperature is much rougher than an ordering temperature, and can have the wrong sign where couplings compete.", "A coupling's neighbours are the number of such pairs that an atom of its first site has, on average.", "With the same couplings, quantum spins S would have mean-field and Curie–Weiss temperatures (S + 1)/S times as large as these classical ones.", "With a U the couplings and magnons may still be too strong. Classical spins order too low, which can hide that in the temperature.", "The values leave out spin–orbit coupling.", "The remaining notes are on the crystal's structure and ground state.", "The gap in r²SCAN+U may be too narrow, but a U on Mo or W can also open a gap in a crystal that is really a metal.", "The magnetic orders were compared without spin–orbit coupling, which is strong on W, and can change which is lowest.", "r²SCAN+U can choose the wrong magnetic order, or give one to a crystal that really has none."], "caution": "Some of these results are doubtful; see the notes after them.", "structure": {"cell": {"a": 7.445, "b": 7.945, "c": 4.639, "beta": 114.5}, "sites": [["Ba", "2a", 0, 0, 0], ["W", "2b", 0, 0.5, 0], ["F", "4i", 0.2211, 0, 0.6411], ["F", "8j", 0.0964, 0.3255, 0.8072]], "relaxed_in": "r²SCAN+U (U = 3 eV on W)", "starting_structure": "a calculated one from the Alexandria database"}, "values": {"curie_temperature_K": null, "mean_field_temperature_K": null, "curie_weiss_temperature_K": 1.1, "model_keeps_the_order": false, "magnon_bandwidth_meV": null, "mean_spins_with_what_they_induce_μB": {"W": 2.0}, "chief_couplings": [{"pair": "W–W", "distance_Å": 4.64, "neighbours": 2, "J_meV": -0.1}, {"pair": "W–W", "distance_Å": 5.44, "neighbours": 4, "J_meV": 0.11}, {"pair": "W–W", "distance_Å": 6.07, "neighbours": 4, "J_meV": 0.01}, {"pair": "W–W", "distance_Å": 6.95, "neighbours": 2, "J_meV": 0.01}, {"pair": "W–W", "distance_Å": 7.45, "neighbours": 2, "J_meV": -0.01}, {"pair": "W–W", "distance_Å": 7.94, "neighbours": 2, "J_meV": 0.0}]}, "ground_state": {"method": "r²SCAN+U", "program": "dft", "energy_above_hull_meV_per_atom": 68, "magnetic_order": "ferromagnetic", "kind_of_order_is_decided_in_this_method": false}, "notes_on_the_results": {"notes": ["They are fitted to E = −Σ J e·e over pairs of unit vectors, so a positive J favours parallel spins. There are 7 couplings, out to 8.1 Å, which take in those of longer bonds. Of the couplings, 1 is too small to tell from none, and taken as none. The fit misses the energies by 0.00 meV per spin, where those energies span 0.61 meV per spin. One of the orders lies 0.13 meV per spin below the calculated order.", "All of one atom's couplings add up to: W +0.29 meV.", "Cooled in UppASD, the model ends in another collinear order, 0.13 meV per spin below this order. That gain is 47.4% of the cooled state's energy. In that state the W–W pairs at 4.64 Å that are parallel in this order have a mean cosine of −1.00, and the W–W pairs at 6.07 Å that are parallel in this order have a mean cosine of −1.00.", "In a classical Monte Carlo (UppASD) the cooled state orders at 1.4 K, against 2.1 K in mean field. Since that state isn't the collinear order that was calculated, neither of its temperatures is given as a value.", "The remaining notes are on the crystal's structure and ground state.", "The crystal lies 68 meV per atom above another structure of this formula, one built by analogy with a form of BaCrF₆, in space group C2/m too but with its atoms arranged differently.", "The magnetic order is undecided, since the lowest states are too close to rank with confidence.", "The gap depends on the order: in r²SCAN+U and on the same k-points, another state, with opposed spins and no net moment, has a gap that is 0.09 eV wider."]}, "run_times": {"this_property": ["r²SCAN+U single point, 6 runs (16 atoms, spin-polarised): from 13 s (45 k-points) to 19 s (36 k-points) on 4 vCPUs (AMD EPYC), summing to 98 s.", "r²SCAN+U single point, 14 runs (spin-polarised): from 8 s (16 atoms, 48 k-points) to 23 s (32 atoms, 24 k-points) on 16 vCPUs, summing to 3.1 min.", "UppASD, classical Heisenberg Monte Carlo temperature scan with the model's ground state (1 spin and 8 couplings per cell, supercells of some thousands of spins): 51 s on 16 vCPUs (AMD EPYC).", "Together these used 69 vCPU-minutes."]}}